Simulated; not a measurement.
{"formula": "YAl3(BO3)4", "space_group": "R32", "property": "point defect", "of": {"defect": "N on O's site", "site": ["O", "9e", 0.4087, 0, 0.5]}, "method": {"name": "r²SCAN supercell at one k-point, searched from several starting structures in PBEsol, relaxed in VASP, given its energies by single points in our DFT code, corrected for its size, and set against HSE06's band edges", "program": "VASP 6.6.1 for the supercells' structures, with our DFT code for their energies, our DFT code for the band edges and the permittivity, and pydefect 0.10.1 for the correction", "known_error": "Twenty-four acceptors' levels were 0.26 eV from measured ones on average, and mostly too deep; formation energies were 0.5 eV off for Schottky and Frenkel pairs, nearly all in halides, and a like calculation of neutral oxygen vacancies was 0.8 eV off. All those tests but the oxygen vacancies' had VASP's energies for the supercells, and not our DFT code's. The cells weren't relaxed again in our DFT code, which would usually change the energies only slightly. A capture's relaxation and emission peak are more sensitive to that."}, "notes": ["The remaining notes are on the crystal's structure and ground state.", "The gap in r²SCAN is typically 20 to 30% too narrow, by our tests."], "caution": "Some of these results are doubtful; see the notes after them.", "values": {"host_band_gap_eV": 7.37, "stable_charges": [0, -1], "further_charges_may_be_stable": true, "transition_levels": [{"charges": "0/-1", "above_valence_band_eV": 2.84, "below_conduction_band_eV": 4.53}], "formation_energy_with_fermi_level_at_valence_band_top_eV": {"0": 3.0, "-1": 5.84}, "formation_energy_with_fermi_level_in_mid_gap_eV": 2.16, "growth_for_these_energies": {"favours_the_defect": "most", "chemical_potentials_from_elements_at_0_K_eV": {"N": -1.03, "O": -3.28}, "in_equilibrium_with": ["N₂ gas at 1000 K and 1 bar", "solid YBO₃ from the Materials Project", "solid BN from the Materials Project", "solid Al₅O₆(BO₃) from the Materials Project"]}, "unpaired_electrons": {"0": 1, "-1": 0}, "capture_of_a_carrier": {"charge_before": 0, "captures": "electron", "zero_phonon_line_eV": 4.52, "relaxation_energy_eV": null, "mean_phonon_energy_meV": null, "huang_rhys_factor": null, "classical_barrier_to_nonradiative_capture_eV": null, "emission_peak_if_radiative_eV": null, "emission_width_at_300_K_eV": null}}, "structure": {"cell": {"a": 9.286, "c": 7.225}, "sites": [["Y", "3a", 0, 0, 0], ["Al", "9d", 0.4442, 0, 0], ["B", "3b", 0, 0, 0.5], ["B", "9e", 0.557, 0, 0.5], ["O", "9e", 0.1488, 0, 0.5], ["O", "9e", 0.4087, 0, 0.5], ["O", "18f", 0.0331, 0.816, 0.1881]], "relaxed_in": "r²SCAN", "starting_structure": "a calculated one from the Materials Project"}, "ground_state": {"method": "r²SCAN", "program": "our DFT code", "energy_above_hull_meV_per_atom": 0, "magnetic_order": "none"}, "notes_on_the_results": {"notes": ["Charges from +1 to −1 were calculated, in a supercell of 120 atoms whose images lie 11.0 Å apart. There, at one mean-value k-point, away from Γ, VASP relaxed eleven defect structures with PBEsol, and then, with r²SCAN, the best at each charge that the defect held. A relaxation stops, often at its first step in the second functional, once it is predicted to gain under 4 meV more in the first or 8 meV in the second, and that gain is counted. One that runs out of steps may have up to 50 meV left. The size correction (after Kumagai and Oba) uses a static permittivity of 9.8 to 10.9 by axis. Of three sites it is on the one that is lowest at a charge of −1, by 0.17 and 0.49 eV in PBEsol. Its other charges were started only there, and on another site its levels may differ.", "Aligned by the mean electrostatic potential, HSE06's valence-band top lies 0.94 eV below r²SCAN's, and its conduction-band bottom 0.32 eV above r²SCAN's, whose gap is 6.11 eV with the supercell's settings. Unless it is said below, a deep level stays put while those edges move, so its depth changes by that edge's shift.", "The formation energies and levels are from single points in our DFT code with r²SCAN, at the same k-point, on the structures that VASP relaxed: the perfect cell's and the defect's at charges of +1, 0 and −1. The elements' energies are our DFT code's too, as the chemical potentials are. The structures, the spins, the orbitals that decide which states count and the relaxation that follows a capture are VASP's. So are r²SCAN's own gap and band edges above, and the energy by which the perfect crystal traps a carrier, which therefore compares only roughly with the energies here.", "At a charge of −1, it has 1 B at 1.38 Å and 2 Al at 1.89 Å, where O had 1 B at 1.38 Å and 2 Al at 1.93 Å. At a charge of 0, with one unpaired electron and 74% of the atoms' spin on one N, it has 1 B at 1.42 Å and 2 Al at 1.96 Å, where O had 1 B at 1.38 Å and 2 Al at 1.93 Å. At a charge of +1, it has 1 B at 1.42 Å and 2 Al at 2.01 Å, where O had 1 B at 1.38 Å and 2 Al at 1.93 Å.", "At a charge of 0 the defect can capture an electron from the conduction-band bottom, which frees 4.52 eV. The energy that the atoms then give to phonons is too sensitive to the small forces that were left on the initial structure, so it isn't given, and nor is what follows from it. Any error in HSE06's gap passes into these energies. The electron is taken from its band's edge, though by this method it first traps itself in this crystal, by 1.07 eV, which would lower the zero-phonon line by as much.", "At a charge of +1, but for the move of the valence-band top to HSE06's, holes are bound hardly more deeply than in the perfect crystal, if at all, and may lie on the host. So that charge isn't counted. Whether a charge more positive than 0 is stable isn't known, since that turns on an energy that this method can't give.", "These numbers aren't settled, and are only for information. With the Fermi level at the valence-band top, the formation energy came out at 2.48 eV at a charge of +1. Counted from the valence-band top, the runs put the level (+1/0) at 0.52 eV.", "N₂ and O₂ are taken as no richer than at 1000 K and 1 bar, and all else is at 0 K. With the Fermi level less than 1.52 eV below the conduction-band bottom its energy is below zero, so it would form until it had pushed the Fermi level back.", "Only the nearest neighbours are listed, so longer bonds may be left out. HSE06 often makes so wide a gap too narrow, by a few tenths of an eV or, in the widest, by over 2 eV, so levels may lie further from one edge or both than is given, and one just inside the true gap may be missed. The edges' error also passes into the formation energies of charged states, and of those with a shallow or localised carrier."]}, "run_times": {"this_property": ["Our DFT code, r²SCAN single point, 5 runs: from 9 s (20 atoms, 4×4×4 k-mesh) to 54 s (120 atoms, 1 k-point, spin-polarised) on 4 vCPUs, summing to 2.8 min.", "Our DFT code, HSE06 single point with band energies (20 atoms, 28 k-points, bands at 4 k-points): 42 s on 16 vCPUs (AMD EPYC).", "Our DFT code, r²SCAN single point with band energies (20 atoms, 100 k-points, bands at 4 k-points): 10 s on 4 vCPUs (AMD EPYC).", "Our DFT code, r²SCAN DFPT Γ-point phonons, permittivity and Born charges with their ground state (20 atoms, 4×4×4 k-mesh, further k-points of its own for the field's response): 20 s on 16 vCPUs (AMD EPYC).", "pydefect, finite-size charge corrections, 12 runs: 2 to 3 s each on 4 vCPUs (Intel Xeon), summing to 27 s.", "Its runs, timed or not, include those on the perfect crystal, and any on an element, but not those behind its hull of competing phases."]}}